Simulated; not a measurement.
{"formula": "Sr2Co(OH)6", "space_group": "P2_1/c", "property": "refractive index and optical absorption", "method": {"name": "r²SCAN+U by independent particles, moved to HSE06's gap, without excitons, local fields, phonons or spin–orbit coupling", "program": "dft", "known_error": "We have no test on magnets, and in our tests on 54 other crystals with direct gaps over 1.2 eV, it missed the refractive index measured below the gap by 3% on average."}, "notes": ["In a magnet one shift for all transitions is crude, and those within an ion's own shell, which colour many such crystals, are missing.", "The onsets share the error of HSE06's gap. In our tests on 44 magnetic insulators of 3d metals, HSE06 missed the measured gap, mostly an edge of absorption, by 0.7 eV on average, and was usually too wide.", "The remaining notes are on the crystal's structure and ground state.", "In our tests on oxides, the gap in r²SCAN with a U missed measured ones by 0.5 eV on average, and was about as often too wide as too narrow.", "r²SCAN+U can choose the wrong magnetic order, or give one to a crystal that really has none."], "caution": "Some of these results are doubtful; see the notes after them.", "structure": {"cell": {"a": 5.726, "b": 6.175, "c": 9.884, "beta": 125.07}, "sites": [["Sr", "4e", 0.2804, 0.0743, 0.7472], ["Co", "2a", 0, 0, 0], ["O", "4e", 0.1438, 0.0295, 0.2494], ["O", "4e", 0.2209, 0.7158, 0.0489], ["O", "4e", 0.3726, 0.2047, 0.0524], ["H", "4e", 0.2993, 0.5722, 0.8128], ["H", "4e", 0.2768, 0.1854, 0.4672], ["H", "4e", 0.3066, 0.7111, -0.0114]], "relaxed_in": "r²SCAN+U (U = 2.3 eV on Co)", "starting_structure": "a measured one from the Crystallography Open Database"}, "values": {"refractive_index_at_long_wavelengths": 1.69, "electronic_permittivity": 2.87, "refractive_index_at_589_nm": 1.71, "birefringence_at_long_wavelengths": 0.006, "birefringence_at_589_nm": 0.006, "abbe_number": 54, "onset_of_direct_absorption_at_1_per_μm_eV": 5.7, "onset_above_band_gap_eV": 0.96, "onset_of_direct_absorption_at_10_per_μm_eV": 6.19, "direct_absorption_at_589_nm_per_μm": 0, "efficiency_of_an_ideal_solar_cell_0.5_μm_thick_by_direct_absorption_percent": 0.0}, "ground_state": {"method": "r²SCAN+U", "program": "dft", "energy_above_hull_meV_per_atom": 0, "magnetic_order": "antiferromagnetic"}, "notes_on_the_results": {"notes": ["Every transition is moved up by 1.02 eV, which makes the least direct gap 4.73 eV, as in HSE06. That is also its band gap.", "The transition across r²SCAN+U's least direct gap, at Γ, is forbidden or nearly so: its Kane energy 2|p|²/m is under 0.01 eV. The first transition at that point whose mean Kane energy is 1 eV or more lies 1.57 eV higher.", "Direct absorption that is under 1 per μm, but can still matter in a thick piece, begins at the least direct gap of 4.73 eV.", "Some polarisation reaches 1 per μm at 4.80 eV, but from 4.83 to 5.32 eV none does, and only at 5.82 eV do they all. The first polarisation lies along c and the last at 12° from a, 68° apart. In between, the strongest absorption falls back to 0.06 per μm, at 5.11 eV.", "Up to 12 eV, the mean ε₂, smoothed, has peaks of 2.0 at 8.3 eV and 3.1 at 10.2 eV.", "A weaker band lies below the main absorption, and the onset at 1 per μm may be either's."]}, "run_times": {"this_property": ["HSE06 single point with band energies (30 atoms, 24 k-points, bands at 4 k-points, spin-polarised): 1.7 min on 16 vCPUs (AMD EPYC).", "r²SCAN+U single point with independent-particle optics, 2 runs (30 atoms, 140 k-points, spin-polarised): 2.1 min (1 k-point for the optics, 76 empty bands) and 26 min (101 empty bands) on 16 vCPUs (AMD EPYC).", "Together these used 8.0 vCPU-hours."]}}